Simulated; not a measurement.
{"property": "binding energies and charge levels of a defect pair", "host": "zinc-blende GaAs", "formula": "GaAs", "space_group": "F-43m", "defect": "S on a site of As next to S on a site of As", "symbol": "S_As–S_As", "method": "The defects' values and the gaps are calculated by DFT, and not measured. The main ones are the hybrid HSE06's, with r²SCAN's beside them where those were obtained. The program is the DFT code, a plane-wave PAW code, at 420 eV, with one mean-value k-point in each supercell. In every functional the cell is held at r²SCAN's lattice, and the host's sites and the distances between them are r²SCAN's. At each charge r²SCAN relaxed many starts in the small cell (sites, bonds made or broken, spins and random moves), and the best of those in the main cell. HSE06 then relaxed the best few at the charges that might be stable, with further starts where a carrier might settle on one atom. In the main cell the lowest states' energies add r²SCAN's change from that k-point to a 2×2×2 mesh. Charged cells have Kumagai and Oba's correction (Phys. Rev. B 89, 195205), by our own code, with the static permittivity. Band edges are the perfect crystal's in the same functional, a hybrid's from a coarse mesh plus r²SCAN's change to a fine one, and they aren't shifted to the measured gap. As a check of the size, r²SCAN's lowest structures were relaxed again in the large cell. There is no spin–orbit coupling, dispersion term or vibrational energy. Each run's spin is collinear and fixed. Open shells with no net spin were tried only on dangling bonds in a covalent crystal, or where some moments had turned over by themselves. Holes on separate anions were mostly tried only with parallel spins, so their net spin is undecided.", "known_error": "Against 60 measured levels of pairs, most of them in Si and none a deep one in an oxide, this method's HSE06 missed by 0.09 eV on average and by at most 0.42, so close levels or spins may be in the wrong order, and 14 of the 60 came out metastable or at or beyond a band's edge. Against 18 measured binding energies HSE06 missed by 0.21 eV on average and by at most 0.74, nearly always binding too strongly. Other functionals' values weren't checked against measurements. Levels in wide-gap oxides and nitrides are probably less sure, since they move with the share of exact exchange. The large cell moved about 95% of r²SCAN's levels and bindings by 0.09 eV or less, though it tends to move a layered host's further. Searching 61 defects again, with three times the random moves, found a lower state in HSE06 for 5 of them, by 0.2 to 0.5 eV, and at 7 of 183 stable charges.", "definitions": "The two parts are nearest neighbours of their kinds of site, and an interstitial lies beside its partner or on an atom beside it. A binding energy is the separate parts' energy less the pair's, so it's positive where they attract. At a fixed charge the parts share it in the cheapest way that their counted states allow, which may leave a hole (h⁺) or an electron (e⁻) to the crystal. At a given Fermi level each has its own stable charge, and electrons come and go at that level. A neutral defect is the lowest of its neutral state and its charged ones with their carriers given to the crystal, at the band's edge or self-trapped. Each charge has the lowest sites, shape and spin that were found for it, so a level may join states on unlike sites. Levels are thermodynamic. Stable charges, structures and unlabelled values are HSE06's. A level at or just beyond an edge is of a localised state, and may lie inside the real gap, above all where HSE06's is too narrow. Another functional's values are for the same charges, from its own valence band, and may lie outside its own gap. They're left out where no such state was obtained in it, or its lowest isn't counted. A state isn't counted if a carrier has over 30% of its weight spread on the far half of the atoms, so shallow, hydrogen-like levels are missing, and such a donor or acceptor shows as charged across the gap. Nor is one in which the host breaks down at an extreme charge, by joining its anions with more holes than the parts bring or by further atoms leaving their sites, though most that have a milder charge's shape do count, as do most pairs with v_O at +2. Such states weren't searched in full. A state's energy is its cell's less the perfect cell's, with its electrons exchanged at the valence band's top and no reservoir for its atoms. Its nearest atoms are in Å from its middle. An atom's moment is the spin in its share of the cell, which can be a neighbour's dangling bond's. A small v is a vacancy.", "notes_with_values_in_HSE06_unless_they_name_another_method": ["Some of these results are doubtful; see the notes after them."], "band_gap_eV": {"HSE06": 1.35, "r2SCAN": 0.96}, "binding_energies": {"at_fixed_charge": [{"reaction": "S_As(+1) + S_As(+1) → S_As–S_As(+2)", "binding_eV": {"HSE06": -0.28, "r2SCAN": -0.28, "r2SCAN_in_the_large_cell": -0.28}}, {"reaction": "S_As(+1) + S_As(+1) + 2 e⁻ → S_As–S_As(0)", "binding_eV": {"HSE06": 0.12}}], "by_fermi_level_in_HSE06": [{"fermi_level": "the valence band's top", "reaction": "S_As(+1) + S_As(+1) → S_As–S_As(+2)", "binding_eV": {"HSE06": -0.28}}, {"fermi_level": "mid-gap", "reaction": "S_As(+1) + S_As(+1) → S_As–S_As(+2)", "binding_eV": {"HSE06": -0.28}}, {"fermi_level": "the conduction band's bottom", "reaction": "S_As(+1) + S_As(+1) + 2 e⁻ → S_As–S_As(0)", "binding_eV": {"HSE06": 0.12}}], "between_neutral_defects_in_HSE06": {"binding_eV": {"HSE06": 0.12}, "with_their_carriers_in_the_crystal": ["S_As(+1)"]}, "further_apart_in_r2SCAN": {"charge": 2, "about": "Some pairings beyond nearest neighbours, on the nearest pair's kinds of site, each relaxed once at its spin, with no search. A negative energy means that it's bound more strongly.", "pairings": [{"sites_apart_Å": 5.67, "energy_above_the_nearest_pair_eV": {"r2SCAN": -0.1}}]}}, "stable_charges_in_HSE06": [2, 0], "charge_transition_levels": [{"transition": "(+2/0)", "above_valence_band_eV": {"HSE06": 1.15, "r2SCAN": 0.92, "r2SCAN_in_the_large_cell": 0.92}, "below_conduction_band_in_HSE06_eV": 0.2}], "levels_of_metastable_charges_between": [{"transition": "(+1/0)", "above_valence_band_eV": {"HSE06": 0.69, "r2SCAN": 0.47}, "below_conduction_band_in_HSE06_eV": 0.66}], "parts_alone": {"S_As": {"stable_charges_in_HSE06": [1], "charge_transition_levels": []}}, "states": [{"method": "HSE06, with r²SCAN's change to the finer mesh in its energy", "charge": 2, "stable_for_fermi_levels_eV": [0.0, 1.15], "net_spin_μB": 0, "structure": "One S lies on a 4-fold site of As, with 4 Ga at 2.44 to 2.53 Å. One S lies on a 4-fold site of As, with 4 Ga at 2.45 to 2.52 Å. Those two atoms are 3.94 Å apart.", "energy_eV": {"HSE06": 7908.012}, "of_which_Kumagai_Oba_correction_eV": 0.271, "nearest_atoms": ["S 0.00 1.39 -1.39", "S 0.00 -1.39 1.39", "Ga 1.45 0.00 0.00", "Ga -1.43 0.02 2.86", "Ga -1.43 -0.01 -2.86", "Ga -1.43 -2.86 -0.02", "Ga -1.43 2.86 0.01", "Ga 1.45 -2.86 2.86", "Ga 1.45 2.86 -2.86"]}, {"method": "HSE06, with r²SCAN's change to the finer mesh in its energy", "charge": 1, "stable_for_fermi_levels_eV": null, "net_spin_μB": 1, "structure": "One Ga lies between the sites, with 2 As at 2.43 Å and 1 S at 2.44 Å. One S lies on a 4-fold site of As, with 4 Ga at 2.44 to 2.49 Å. One S lies on a 4-fold site of As, with 3 Ga at 2.38 to 2.39 Å. A 4-fold site of Ga is empty, 1.04 Å from the Ga, 2.62 Å from the S and 2.51 Å from the S. Its largest moments, in μB, are 0.35 on Ga.", "energy_eV": {"HSE06": 7909.619}, "of_which_Kumagai_Oba_correction_eV": 0.046}, {"method": "HSE06, with r²SCAN's change to the finer mesh in its energy", "charge": 0, "stable_for_fermi_levels_eV": [1.15, 1.35], "net_spin_μB": 0, "structure": "One Ga lies between the sites, with 1 S at 2.32 Å, 1 Ga at 2.50 Å and 2 As at 2.52 Å. One S lies between the sites, with 3 Ga at 2.32 to 2.34 Å. One S lies on a 4-fold site of As, with 3 Ga at 2.35 to 2.37 Å. A 4-fold site of As is empty, 1.81 Å from the Ga, 1.05 Å from the S and 4.13 Å from the S. A 4-fold site of Ga is empty, 1.31 Å from the Ga, 2.38 Å from the S and 2.60 Å from the S. The two empty sites are 2.45 Å apart.", "energy_eV": {"HSE06": 7910.307}, "of_which_Kumagai_Oba_correction_eV": 0, "nearest_atoms": ["Ga 1.19 0.58 -0.58", "S -1.12 0.50 -0.50", "S -0.55 -1.84 1.84", "Ga -2.01 -0.40 -2.47", "Ga -2.01 2.47 0.40", "Ga 0.85 -3.18 3.18", "As 2.31 -1.61 -1.14", "As 2.31 1.14 1.61", "Ga -1.90 -0.41 3.17", "Ga -1.90 -3.17 0.41", "Ga 1.29 2.34 -2.34", "As -3.38 1.05 1.83", "As -3.38 -1.83 -1.05"], "next_state_found": {"method": "HSE06", "higher_by_eV": {"HSE06": 0.32}, "net_spin_μB": 0, "structure": "One S lies 0.52 Å from a 4-fold site of As, with 4 Ga at 2.34 to 2.70 Å. One S lies 0.53 Å from a 4-fold site of As, with 4 Ga at 2.34 to 2.70 Å. Those two atoms are 5.00 Å apart."}}], "search": {"charges_tried": [-2, -1, 0, 1, 2, 3, 4], "r2SCAN_relaxations_in_the_small_cell": 414, "r2SCAN_relaxations_in_the_main_cell": 33, "HSE06_relaxations": 4}, "host_crystal": {"lattice": "relaxed in r²SCAN", "primitive_cell_Å": ["2.8335 -2.8335 0.0000", "-2.8335 0.0000 -2.8333", "2.8335 2.8335 0.0000"], "atoms_Å": ["Ga 0.0000 0.0000 0.0000", "As 1.4167 -1.4167 -1.4167"], "static_permittivity_in_r2SCAN_xx_yy_zz": [13.6, 13.6, 13.6], "supercells": {"small": {"atoms": 64, "nearest_image_Å": 11.3}, "main": {"atoms": 216, "nearest_image_Å": 17.0, "matrix": [[3, 6, 3], [3, 0, 3], [3, 0, -3]], "k_point": [0.23, -0.23, -0.25]}, "large": {"atoms": 440, "nearest_image_Å": 23.7}}}, "notes_on_the_results": {"notes_with_values_in_HSE06_unless_they_name_another_method": ["S_As–S_As(0) has more of the host's atoms off their sites than at +2, so its further carriers may be held by the rearranged host as much as by the defect."]}, "run_times": ["search of many r²SCAN relaxations, four at a time, in the small cell, 9 runs (64 atoms): 1,269 to 3,186 s each on 16 vCPUs (AMD EPYC).", "r²SCAN relaxation, in the main cell: 72 s on 32 vCPUs (AMD EPYC).", "r²SCAN relaxation, in the main cell, 34 runs: 6 to 27 s each on one H100.", "HSE06 band edges, in the primitive cell (2 atoms): 15 s on 32 vCPUs (AMD EPYC).", "r²SCAN band edges, in the primitive cell, 2 runs (2 atoms): 6 to 25 s each on 32 vCPUs (AMD EPYC).", "HSE06 relaxation, in the main cell, 5 runs: 16 to 43 s each on one H100.", "r²SCAN single point, in the main cell on 2×2×2 k-points: 273 s on 32 vCPUs (AMD EPYC).", "r²SCAN single point, in the main cell on 2×2×2 k-points, 11 runs: 11 to 20 s each on one H100.", "r²SCAN single point, in the main cell, 3 runs: 5 to 8 s each on one H100.", "r²SCAN relaxation, in the large cell, 3 runs: 14 to 21 s each on one H100."]}